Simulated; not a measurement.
{"formula": "Mg4RhAu", "space_group": "C2/m", "property": "relaxed structure and formation energy", "method": {"name": "r²SCAN", "program": "dft", "known_error": "On alloys and other crystals with few anions or none in our tests, it missed measured formation enthalpies by 0.05 eV per atom and volumes by 1.5% on average. Its competing phases and elements may have used any of our builds. Put on one zero, their energies agreed within 0.13 meV per atom in nine of ten, but about one magnetic run in fifty ended in another state."}, "notes": ["A learned potential took the relaxation's first steps, and DFT finished it. No distortion of lower symmetry was looked for, except any that an order of spins or orbitals brings, so the crystal may be unstable against one.", "The values with spin–orbit coupling rest on a further run, with no atom moved. All the others leave it out.", "The hull is built from a list of measured and predicted phases of these elements, in the same method. Most of those were relaxed by a learned potential and then loosely by DFT, which in a few left the potential's cell as it was.", "In our tests the cohesive energies of 22 transition metals missed by 0.4 eV per atom on average, and a compound carries its elements' errors in proportion.", "The states at the Fermi level are averaged over about 0.1 eV.", "A label such as Mg1 counts that element's sites, in the structure's order.", "The formation energy is relative to hcp Mg, fcc Rh and fcc Au.", "Our list of phases has no other structure of this formula, so none was compared."], "structure": {"cell": {"a": 10.507, "b": 3.265, "c": 6.556, "beta": 108.23}, "sites": [["Mg", "4i", 0.3524, 0, 0.6877], ["Mg", "4i", 0.3533, 0, 0.1653], ["Rh", "2a", 0, 0, 0], ["Au", "2c", 0, 0, 0.5]], "relaxed_in": "r²SCAN", "before_relaxation": {"source": "a calculated one from the Alexandria database", "space_group": "C2/m", "cell": {"a": 10.379, "b": 3.309, "c": 6.688, "beta": 108.9}, "sites": [["Mg", "4i", 0.3494, 0, 0.6867], ["Mg", "4i", 0.3517, 0, 0.1635], ["Rh", "2a", 0, 0, 0], ["Au", "2c", 0, 0, 0.5]]}}, "values": {"formation_energy_eV_per_atom": -0.433, "energy_above_hull_meV_per_atom": 37, "cohesive_energy_eV_per_atom": 3.05, "band_gap_eV": 0.0, "states_at_fermi_level_per_eV_per_atom": 0.3, "unenhanced_sommerfeld_coefficient_mJ_per_K2_per_mol_of_atoms": 0.72, "density_g_per_cm3": 6.17, "volume_Å3_per_atom": 17.8, "magnetic_order": "none", "formation_energy_with_spin_orbit_eV_per_atom": -0.437, "band_gap_with_spin_orbit_eV": 0.0, "states_at_fermi_level_with_spin_orbit_per_eV_per_atom": 0.3, "dimensions_of_bonding": 3, "is_polar": false, "nearest_neighbours_Å": {"Mg–Rh": 2.69, "Mg–Au": 2.78}, "neighbours": {"Mg1": "2 Rh at 2.70 Å, 2 Au at 2.79 Å and 9 Mg at 2.94 to 3.43 Å", "Mg2": "2 Rh at 2.69 Å, 2 Au at 2.78 Å and 9 Mg at 2.94 to 3.43 Å", "Rh": "8 Mg (4 at 2.69 and 4 at 2.70 Å) [cube]", "Au": "8 Mg (4 at 2.78 and 4 at 2.79 Å) [cube]"}, "shortest_distances_of_other_pairs_Å": {"Rh–Rh": 3.27, "Au–Au": 3.27, "Rh–Au": 3.28}, "lowest_mixture_of_other_formulas": [{"formula": "Mg2Rh", "space_group": "I4/mmm", "share_of_atoms": 0.5, "formation_energy_eV_per_atom": -0.429, "structure_is_from": "the Materials Project"}, {"formula": "Mg2Au", "space_group": "Pnma", "share_of_atoms": 0.5, "formation_energy_eV_per_atom": -0.512}], "energy_above_that_mixture_meV_per_atom": 37}, "notes_on_the_results": {"notes": ["No lower state came from starting with parallel or opposed spins."]}, "run_times": {"relaxation_and_ground_state": ["The learned potential PET-MAD, first guess at the structure, which DFT may not use (6 atoms): 13 s on 4 vCPUs (Intel Xeon).", "r²SCAN single point, 6 runs (6 atoms): from 9 s (288 k-points, light settings) to 21 s (972 k-points) on 4 vCPUs (AMD EPYC), summing to 86 s.", "r²SCAN single point, 4 runs (12 atoms, 144 k-points, spin-polarised, light settings): 10 to 16 s each on 16 vCPUs (AMD EPYC), summing to 48 s.", "r²SCAN relaxation, 2 runs (6 atoms): 11 s (972 k-points, 6 steps) and 13 s (392 k-points, 8 steps) on 16 vCPUs (AMD EPYC).", "r²SCAN single point with band energies (6 atoms, 480 k-points, bands at 516 k-points): 9 s on 16 vCPUs (AMD EPYC).", "r²SCAN single point with density of states (6 atoms, 225 k-points, 1,800-point k-mesh for the density of states): 8 s on 16 vCPUs (AMD EPYC).", "r²SCAN+SOC single point with density of states (6 atoms, 225 k-points, 1,800-point k-mesh for the density of states): 26 s on 16 vCPUs (AMD EPYC).", "Together these used 37 vCPU-minutes."]}}